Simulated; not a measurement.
{"formula": "La2BiCuSe5", "space_group": "Cmc2_1", "property": "refractive index and optical absorption", "method": {"name": "r²SCAN with spin–orbit coupling, by independent particles, with the shift that would give HSE06's gap without the coupling, and without excitons, local fields or phonons", "program": "dft", "known_error": "In our tests it missed 15 measured gaps of compounds of Tl, Pb or Bi by 0.4 eV on average, mostly too low, and eight refractive indices were 4% too high."}, "notes": ["Each transition is smeared by 0.1 eV, which limits how well an onset is placed.", "The remaining notes are on the crystal's structure and ground state.", "The ground state's band edges weren't searched for again with spin–orbit coupling, so its gap with that may be too wide. The ground state's two gaps alone don't show whether spin–orbit coupling has inverted the bands.", "r²SCAN+rVV10 puts Cu's and Ag's filled d levels too high, so such a compound's gap is typically 0.6 to 1.1 eV too narrow, and can close.", "With spin–orbit coupling a gap in r²SCAN+rVV10 is usually too narrow, unless the bands are inverted, so it needn't be nearer the real one than the gap without."], "values": {"refractive_index_at_long_wavelengths": 3.62, "electronic_permittivity": 13.1, "refractive_index_at_589_nm": 4.11, "refractive_index_at_589_nm_by_polarisation": {"along a": 4.18, "along b": 3.92, "along c": 4.24}, "birefringence_at_long_wavelengths": 0.144, "birefringence_at_589_nm": 0.324, "abbe_number": null, "onset_of_direct_absorption_at_1_per_μm_eV": 0.85, "onset_above_band_gap_eV": 0.22, "onset_of_direct_absorption_at_10_per_μm_eV": 1.52, "direct_absorption_at_589_nm_per_μm": 21, "efficiency_of_an_ideal_solar_cell_0.5_μm_thick_by_direct_absorption_percent": 18.1}, "structure": {"cell": {"a": 4.146, "b": 17.677, "c": 12.364}, "sites": [["La", "4a", 0, 0.1154, 0], ["La", "4a", 0, 0.1157, 0.3782], ["Bi", "4a", 0, 0.1867, 0.6845], ["Cu", "4a", 0, 0.4971, 0.7002], ["Se", "4a", 0, 0.0353, 0.6198], ["Se", "4a", 0, 0.2943, 0.0215], ["Se", "4a", 0, 0.297, 0.3534], ["Se", "4a", 0, 0.3553, 0.6859], ["Se", "4a", 0, 0.4926, 0.3939]], "relaxed_in": "r²SCAN+rVV10", "starting_structure": "a calculated one from the Alexandria database"}, "ground_state": {"method": "r²SCAN+rVV10", "program": "dft", "energy_above_hull_meV_per_atom": 13, "magnetic_order": "none"}, "notes_on_the_results": {"notes": ["Every transition is moved up by 0.45 eV, which without the coupling would make the least direct gap 1.20 eV, as in HSE06. The coupling narrows r²SCAN's least direct gap by 0.53 eV, to 0.23 eV, which the shift makes 0.67 eV. It narrows r²SCAN's band gap by 0.52 eV, and the same change turns the 1.16 eV in HSE06 into 0.64 eV.", "Some polarisation reaches 1 per μm at 0.80 eV, and at 0.94 eV all of them do, a spread of 0.15 eV. By axis, it is first reached at 0.80 eV along a, 0.94 eV along b and 0.85 eV along c.", "Up to 8 eV, the mean ε₂, smoothed by 0.1 eV, has a peak of 13 at 2.5 eV.", "Light of 589 nm lies above the direct gap, so the index there is the real part of a complex one, which we haven't tested and which can change fast with the wavelength. The mean index doesn't rise from 656 nm to 486, where it is 4.01 and 3.75, so it has no Abbe number.", "Sunlight (AM1.5G) offers 61.2 mA/cm² above the band gap of 0.64 eV, of which a film 500 nm thick on a mirror, with no reflection at its front, absorbs 54.4. With only the radiative loss of a perfect absorber with that gap, a film's efficiency would be 18.1%. That is as uncertain as the absorption near the edge.", "Without the coupling, by the same functional and shift, absorption would reach 1 per μm at 1.54 eV, which is 0.38 eV above its band gap of 1.16 eV; at 589 nm the absorption would be 13 per μm and the index 4.17; a film's efficiency would be 23.9%.", "The shift exceeds the unshifted direct gap with the coupling, so the strength of the absorption near the edge is uncertain. The coupling could be strong enough here to have inverted the bands, which this crystal's symmetry wouldn't show. If it has, this isn't an ordinary insulator's spectrum. r²SCAN misplaces the f levels of La, so the transitions from or to them are unreliable.", "HSE06's own gap with the coupling is 0.52 eV, where this spectrum takes 0.64."]}, "run_times": {"this_property": ["r²SCAN single point (18 atoms, 24 k-points): 22 s on 4 vCPUs (AMD EPYC).", "r²SCAN single point (18 atoms, 120 k-points): 19 s on 16 vCPUs (AMD EPYC).", "r²SCAN single point with band energies, 2 runs (18 atoms, 81 k-points): 20 s (bands at 18 k-points) and 38 s (bands at 87 k-points) on 16 vCPUs (AMD EPYC).", "HSE06 single point with band energies (18 atoms, 60 k-points, bands at 4 k-points): 57 s on 32 vCPUs (AMD EPYC).", "HSE06 single point (18 atoms, 60 k-points): 49 s on 32 vCPUs (AMD EPYC).", "r²SCAN+SOC single point with band energies (18 atoms, 40 k-points, with a search for the band edges over many further k-points): 51 s on 16 vCPUs (AMD EPYC).", "r²SCAN+SOC ground state and band symmetries (18 atoms, 72 k-points): 7.6 min on 16 vCPUs (AMD EPYC).", "r²SCAN+SOC single point with independent-particle optics (18 atoms, 108 k-points, 864-point k-mesh for the optics, 534 bands): 17 min on 16 vCPUs (AMD EPYC).", "r²SCAN single point with independent-particle optics (18 atoms, 108 k-points, 864-point k-mesh for the optics, 267 bands): 3.4 min on 16 vCPUs (AMD EPYC).", "r²SCAN single point with independent-particle optics (18 atoms, 80 k-points, 267 bands, k·p interpolation between the k-points): 4.2 min on 4 vCPUs (AMD EPYC).", "Together these used 9.3 vCPU-hours."]}}